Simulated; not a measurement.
{"formula": "Mn3RuN", "space_group": "Pmmm", "property": "Bader charges", "method": {"name": "r²SCAN, with Bader's analysis of the density", "program": "our DFT code", "known_error": "In our tests on over 100 crystals, our DFT code's and VASP's mean charges of an element differed by 0.01 e in the median, and by about 0.3 e at most, in perchlorates, where our DFT code's match a calculation with all the electrons."}, "notes": ["A Bader charge is not an oxidation state: in a salt it's usually smaller, and in an alloy it also counts how the atoms share the space.", "Our own script averages the atoms' charges, and gives any maximum of the density on a bond between two like atoms of a non-metal or metalloid to those atoms.", "Electrons between the atoms, as in an electride, count as an atom's unless the density has a maximum there.", "The remaining notes are on the crystal's structure and ground state.", "r²SCAN can give a metal moments that are too large, or that the real one lacks, and can choose the wrong order.", "r²SCAN's large moments on Mn made several metals' volumes over 5% too large in our tests."], "caution": "The crystal's structure or ground state is in some doubt; see the notes after the results.", "values": {"mean_charges_e": {"Mn": 0.79, "Ru": -0.77, "N": -1.58}, "mean_basin_volumes_Å3": {"Mn": 10.5, "Ru": 18.2, "N": 9.4}}, "structure": {"cell": {"a": 2.772, "b": 3.886, "c": 5.501}, "sites": [["Mn", "1a", 0, 0, 0], ["Mn", "2t", 0.5, 0.5, 0.2682], ["Ru", "1c", 0, 0, 0.5], ["N", "1e", 0, 0.5, 0]], "relaxed_in": "r²SCAN", "starting_structure": "a calculated one from the Alexandria database"}, "ground_state": {"method": "r²SCAN", "program": "our DFT code", "energy_above_hull_meV_per_atom": 61, "magnetic_order": "antiferromagnetic"}, "notes_on_the_results": {"notes": ["The remaining notes are on the crystal's structure and ground state.", "In its magnetic order, a distortion shifts atoms by up to 0.09 Å, which is averaged out in the structure that is given."]}, "run_times": {"this_property": ["Our DFT code, r²SCAN single point with Bader charges (10 atoms, 864 k-points, spin-polarised): 74 s on 16 vCPUs (AMD EPYC)."]}}